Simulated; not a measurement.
{"material": "amorphous Y₀.₆Zn₀.₄O₁.₃ on GaN", "family": "amorphous insulators on GaN and silicon carbide", "design": {"channel": "GaN", "host": "Y", "guest": "Zn", "share": 0.4, "nitrogen": 0}, "what": "one periodic stack of amorphous Y₀.₆Zn₀.₄O₁.₃ and GaN(0001), with two interfaces", "formula": "Ga120Y30Zn20H18N120O74", "method": "Quenched from the melt with the learned potential PET-MAD, and partly relaxed in r²SCAN with the channel's inner planes held. The barriers use this stack's line-up, HSE06 edges for the channel, and dielectric-dependent PBE0 edges for the vibrating glass. The channel is two mirrored halves, whose backs are capped with hydrogen and face each other across a gap.", "check_against_measurements": {"summary": "Barriers for holes were compared with 18 photoemission values from three groups, mostly of simple oxides on GaN. A change of insulator within one group's values was 0.63 eV off, against 1.03 eV for predicting no change, but among the metal oxides alone it was hardly better than predicting no change. Barriers for electrons failed the same check (1.6 eV off, no better than no change), and oxynitrides, the interface's own dipole and the other properties are unchecked.", "properties": {"barrier for holes": {"bar": "missed, with an error in a change of 0.63 eV, where 0.5 was allowed and predicting no change gives 1.03", "least_change_taken_as_resolved": "0.65 eV"}}, "failed": {"barrier for electrons": "an error in a change of 1.63 eV, against a bar of 0.50 and 1.60 for predicting no change"}}, "known_limit": "Against 12 measured cases on GaN and SiC, ten of this method's conduction edges were within about 0.8 eV, as often high as low. MgO's was about 3 eV too low, and that of an oxide of Al and Ti 1.5 eV too high. So a change in the barrier for electrons between insulators was no better than predicting none.", "caveats": ["By our own rule, a cell is partly crystallised if its cations' strongest Bragg peak is over half a perfect crystal's. Glassy ones have 0.15 to 0.4 of it, and some lie between.", "The hybrid's gaps of these glasses can miss those of real films by about 2 eV either way. Silica's is 9.9 eV against a measured 8.9 (Afanas'ev and Stesmans, 2000), and MgO's barriers on GaN are 2.3 eV for holes and 0.1 for electrons, against a measured 1.2 and 2.8 (Supardan and colleagues, 2019)."], "quench_ps": 13.8, "partly_crystallised": false, "strongest_bragg_peak_of_the_cations": 0.224, "barriers_ev": {"electrons": 0.105, "holes": 1.5}, "r2scan_gap_at_one_k_point_ev": 2.068, "largest_force_left_ev_angstrom": 0.06, "structure_from_learned_potential": {"lattice_angstrom": [[9.567, 5.524, 0.0], [-9.567, 5.524, 0.0], [0.0, 0.0, 48.166]], "sites_fractional": [["Ga", 0.0047, 0.5011, 0.5825], ["Ga", 0.1721, 0.8331, 0.5794], ["Ga", 0.0054, 0.0031, 0.5823], ["Ga", 0.1658, 0.3304, 0.582], ["Ga", 0.338, 0.6667, 0.5841], ["Ga", 0.3372, 0.1726, 0.5809], ["Ga", 0.5039, 0.5029, 0.5807], ["Ga", 0.6702, 0.8337, 0.5849], ["Ga", 0.5067, 0.0029, 0.5804], ["Ga", 0.6704, 0.3346, 0.5822], ["Ga", 0.8398, 0.67, 0.5841], ["Ga", 0.8347, 0.1682, 0.585], ["N", 0.1715, 0.6636, 0.5686], ["N", 0.3385, 0.0052, 0.5685], ["N", 0.1695, 0.1677, 0.5682], ["N", 0.3336, 0.4987, 0.5692], ["N", 0.5038, 0.8315, 0.5698], ["N", 0.5051, 0.3358, 0.5684], ["N", 0.6743, 0.6718, 0.5697], ["N", 0.8348, 0.0013, 0.5708], ["N", 0.6728, 0.1708, 0.5685], ["N", 0.8381, 0.5033, 0.5699], ["N", 0.0041, 0.8355, 0.5689], ["N", 0.9994, 0.3324, 0.5695], ["Ga", 0.1674, 0.6652, 0.5284], ["Ga", 0.3342, 0.0011, 0.5281], ["Ga", 0.1668, 0.1667, 0.5282], ["Ga", 0.3329, 0.4999, 0.5288], ["Ga", 0.5005, 0.8321, 0.5291], ["Ga", 0.5009, 0.3336, 0.5282], ["Ga", 0.6686, 0.6684, 0.5291], ["Ga", 0.8329, 0.0003, 0.5296], ["Ga", 0.6684, 0.1678, 0.5285], ["Ga", 0.8342, 0.5009, 0.5291], ["Ga", 0.9998, 0.8334, 0.5286], ["Ga", 0.9992, 0.3327, 0.5291], ["N", 0.0, 0.5, 0.5153], ["N", 0.1667, 0.8333, 0.5153], ["N", 0.0, 0.0, 0.5153], ["N", 0.1667, 0.3333, 0.5153], ["N", 0.3333, 0.6667, 0.5153], ["N", 0.3333, 0.1667, 0.5153], ["N", 0.5, 0.5, 0.5153], ["N", 0.6667, 0.8333, 0.5153], ["N", 0.5, 0.0, 0.5153], ["N", 0.6667, 0.3333, 0.5153], ["N", 0.8333, 0.6667, 0.5153], ["N", 0.8333, 0.1667, 0.5153], ["Ga", 0.0, 0.5, 0.4747], ["Ga", 0.1667, 0.8333, 0.4747], ["Ga", 0.0, 0.0, 0.4747], ["Ga", 0.1667, 0.3333, 0.4747], ["Ga", 0.3333, 0.6667, 0.4747], ["Ga", 0.3333, 0.1667, 0.4747], ["Ga", 0.5, 0.5, 0.4747], ["Ga", 0.6667, 0.8333, 0.4747], ["Ga", 0.5, 0.0, 0.4747], ["Ga", 0.6667, 0.3333, 0.4747], ["Ga", 0.8333, 0.6667, 0.4747], ["Ga", 0.8333, 0.1667, 0.4747], ["N", 0.1667, 0.6667, 0.4614], ["N", 0.3333, 1.0, 0.4614], ["N", 0.1667, 0.1667, 0.4614], ["N", 0.3333, 0.5, 0.4614], ["N", 0.5, 0.8333, 0.4614], ["N", 0.5, 0.3333, 0.4614], ["N", 0.6667, 0.6667, 0.4614], ["N", 0.8333, 1.0, 0.4614], ["N", 0.6667, 0.1667, 0.4614], ["N", 0.8333, 0.5, 0.4614], ["N", 0.0, 0.8333, 0.4614], ["N", 1.0, 0.3333, 0.4614], ["Ga", 0.1667, 0.6667, 0.4208], ["Ga", 0.3333, 1.0, 0.4208], ["Ga", 0.1667, 0.1667, 0.4208], ["Ga", 0.3333, 0.5, 0.4208], ["Ga", 0.5, 0.8333, 0.4208], ["Ga", 0.5, 0.3333, 0.4208], ["Ga", 0.6667, 0.6667, 0.4208], ["Ga", 0.8333, 1.0, 0.4208], ["Ga", 0.6667, 0.1667, 0.4208], ["Ga", 0.8333, 0.5, 0.4208], ["Ga", 0.0, 0.8333, 0.4208], ["Ga", 1.0, 0.3333, 0.4208], ["N", 0.0, 0.5, 0.4075], ["N", 0.1667, 0.8333, 0.4075], ["N", 0.0, 0.0, 0.4075], ["N", 0.1667, 0.3333, 0.4075], ["N", 0.3333, 0.6667, 0.4075], ["N", 0.3333, 0.1667, 0.4075], ["N", 0.5, 0.5, 0.4075], ["N", 0.6667, 0.8333, 0.4075], ["N", 0.5, 0.0, 0.4075], ["N", 0.6667, 0.3333, 0.4075], ["N", 0.8333, 0.6667, 0.4075], ["N", 0.8333, 0.1667, 0.4075], ["Ga", 0.0, 0.5, 0.3668], ["Ga", 0.1667, 0.8333, 0.3668], ["Ga", 0.0, 0.0, 0.3668], ["Ga", 0.1667, 0.3333, 0.3668], ["Ga", 0.3333, 0.6667, 0.3668], ["Ga", 0.3333, 0.1667, 0.3668], ["Ga", 0.5, 0.5, 0.3668], ["Ga", 0.6667, 0.8333, 0.3668], ["Ga", 0.5, 0.0, 0.3668], ["Ga", 0.6667, 0.3333, 0.3668], ["Ga", 0.8333, 0.6667, 0.3668], ["Ga", 0.8333, 0.1667, 0.3668], ["N", 0.1667, 0.6667, 0.3535], ["N", 0.3333, 1.0, 0.3535], ["N", 0.1667, 0.1667, 0.3535], ["N", 0.3333, 0.5, 0.3535], ["N", 0.5, 0.8333, 0.3535], ["N", 0.5, 0.3333, 0.3535], ["N", 0.6667, 0.6667, 0.3535], ["N", 0.8333, 1.0, 0.3535], ["N", 0.6667, 0.1667, 0.3535], ["N", 0.8333, 0.5, 0.3535], ["N", 0.0, 0.8333, 0.3535], ["N", 1.0, 0.3333, 0.3535], ["H", 0.3333, 1.0, 0.3324], ["H", 0.1667, 0.1667, 0.3324], ["H", 0.3333, 0.5, 0.3324], ["H", 0.5, 0.8333, 0.3324], ["H", 0.6667, 0.6667, 0.3324], ["H", 0.6667, 0.1667, 0.3324], ["H", 0.8333, 0.5, 0.3324], ["H", 0.0, 0.8333, 0.3324], ["H", 1.0, 0.3333, 0.3324], ["Ga", 0.9959, 0.4983, 0.0005], ["Ga", 0.1647, 0.8269, 0.9971], ["Ga", 0.0009, 0.9954, 0.9977], ["Ga", 0.17, 0.3346, 0.9981], ["Ga", 0.3339, 0.6638, 0.9996], ["Ga", 0.3346, 0.1645, 0.9993], ["Ga", 0.5019, 0.4973, 0.9995], ["Ga", 0.6651, 0.8318, 0.9982], ["Ga", 0.4978, 0.999, 0.9996], ["Ga", 0.6668, 0.3318, 0.0031], ["Ga", 0.8335, 0.6643, 0.9992], ["Ga", 0.8329, 0.1656, 0.0069], ["N", 0.1671, 0.6637, 0.0131], ["N", 0.3295, 0.9952, 0.0126], ["N", 0.1654, 0.1647, 0.0119], ["N", 0.3346, 0.4982, 0.0132], ["N", 0.5004, 0.8328, 0.0127], ["N", 0.4976, 0.3305, 0.0141], ["N", 0.6679, 0.6677, 0.0127], ["N", 0.8343, 0.9974, 0.0121], ["N", 0.6647, 0.161, 0.0151], ["N", 0.8324, 0.5009, 0.0147], ["N", 0.0003, 0.8309, 0.0124], ["N", 0.002, 0.332, 0.0132], ["Ga", 0.1674, 0.6674, 0.0533], ["Ga", 0.332, 0.9989, 0.0531], ["Ga", 0.1665, 0.1664, 0.0528], ["Ga", 0.3338, 0.5, 0.0534], ["Ga", 0.5001, 0.8331, 0.0533], ["Ga", 0.4987, 0.3331, 0.0541], ["Ga", 0.667, 0.6665, 0.0532], ["Ga", 0.8336, 0.9973, 0.0539], ["Ga", 0.6648, 0.1655, 0.0553], ["Ga", 0.8338, 0.5012, 0.0544], ["Ga", 0.0006, 0.8328, 0.053], ["Ga", 0.0025, 0.3352, 0.0543], ["N", 0.0, 0.5, 0.0672], ["N", 0.1667, 0.8333, 0.0672], ["N", 0.0, 0.0, 0.0672], ["N", 0.1667, 0.3333, 0.0672], ["N", 0.3333, 0.6667, 0.0672], ["N", 0.3333, 0.1667, 0.0672], ["N", 0.5, 0.5, 0.0672], ["N", 0.6667, 0.8333, 0.0672], ["N", 0.5, 0.0, 0.0672], ["N", 0.6667, 0.3333, 0.0672], ["N", 0.8333, 0.6667, 0.0672], ["N", 0.8333, 0.1667, 0.0672], ["Ga", 0.0, 0.5, 0.1078], ["Ga", 0.1667, 0.8333, 0.1078], ["Ga", 0.0, 0.0, 0.1078], ["Ga", 0.1667, 0.3333, 0.1078], ["Ga", 0.3333, 0.6667, 0.1078], ["Ga", 0.3333, 0.1667, 0.1078], ["Ga", 0.5, 0.5, 0.1078], ["Ga", 0.6667, 0.8333, 0.1078], ["Ga", 0.5, 0.0, 0.1078], ["Ga", 0.6667, 0.3333, 0.1078], ["Ga", 0.8333, 0.6667, 0.1078], ["Ga", 0.8333, 0.1667, 0.1078], ["N", 0.1667, 0.6667, 0.1211], ["N", 0.3333, 1.0, 0.1211], ["N", 0.1667, 0.1667, 0.1211], ["N", 0.3333, 0.5, 0.1211], ["N", 0.5, 0.8333, 0.1211], ["N", 0.5, 0.3333, 0.1211], ["N", 0.6667, 0.6667, 0.1211], ["N", 0.8333, 1.0, 0.1211], ["N", 0.6667, 0.1667, 0.1211], ["N", 0.8333, 0.5, 0.1211], ["N", 0.0, 0.8333, 0.1211], ["N", 1.0, 0.3333, 0.1211], ["Ga", 0.1667, 0.6667, 0.1618], ["Ga", 0.3333, 1.0, 0.1618], ["Ga", 0.1667, 0.1667, 0.1618], ["Ga", 0.3333, 0.5, 0.1618], ["Ga", 0.5, 0.8333, 0.1618], ["Ga", 0.5, 0.3333, 0.1618], ["Ga", 0.6667, 0.6667, 0.1618], ["Ga", 0.8333, 1.0, 0.1618], ["Ga", 0.6667, 0.1667, 0.1618], ["Ga", 0.8333, 0.5, 0.1618], ["Ga", 0.0, 0.8333, 0.1618], ["Ga", 1.0, 0.3333, 0.1618], ["N", 0.0, 0.5, 0.1751], ["N", 0.1667, 0.8333, 0.1751], ["N", 0.0, 0.0, 0.1751], ["N", 0.1667, 0.3333, 0.1751], ["N", 0.3333, 0.6667, 0.1751], ["N", 0.3333, 0.1667, 0.1751], ["N", 0.5, 0.5, 0.1751], ["N", 0.6667, 0.8333, 0.1751], ["N", 0.5, 0.0, 0.1751], ["N", 0.6667, 0.3333, 0.1751], ["N", 0.8333, 0.6667, 0.1751], ["N", 0.8333, 0.1667, 0.1751], ["Ga", 0.0, 0.5, 0.2157], ["Ga", 0.1667, 0.8333, 0.2157], ["Ga", 0.0, 0.0, 0.2157], ["Ga", 0.1667, 0.3333, 0.2157], ["Ga", 0.3333, 0.6667, 0.2157], ["Ga", 0.3333, 0.1667, 0.2157], ["Ga", 0.5, 0.5, 0.2157], ["Ga", 0.6667, 0.8333, 0.2157], ["Ga", 0.5, 0.0, 0.2157], ["Ga", 0.6667, 0.3333, 0.2157], ["Ga", 0.8333, 0.6667, 0.2157], ["Ga", 0.8333, 0.1667, 0.2157], ["N", 0.1667, 0.6667, 0.229], ["N", 0.3333, 1.0, 0.229], ["N", 0.1667, 0.1667, 0.229], ["N", 0.3333, 0.5, 0.229], ["N", 0.5, 0.8333, 0.229], ["N", 0.5, 0.3333, 0.229], ["N", 0.6667, 0.6667, 0.229], ["N", 0.8333, 1.0, 0.229], ["N", 0.6667, 0.1667, 0.229], ["N", 0.8333, 0.5, 0.229], ["N", 0.0, 0.8333, 0.229], ["N", 1.0, 0.3333, 0.229], ["H", 0.3333, 1.0, 0.2502], ["H", 0.1667, 0.1667, 0.2502], ["H", 0.3333, 0.5, 0.2502], ["H", 0.5, 0.8333, 0.2502], ["H", 0.6667, 0.6667, 0.2502], ["H", 0.6667, 0.1667, 0.2502], ["H", 0.8333, 0.5, 0.2502], ["H", 0.0, 0.8333, 0.2502], ["H", 1.0, 0.3333, 0.2502], ["O", 0.492, 0.9758, 0.8989], ["O", 0.5174, 0.01, 0.6178], ["Y", 0.5039, 0.8806, 0.8225], ["O", 0.841, 0.0129, 0.6711], ["O", 0.0199, 0.0146, 0.6204], ["Zn", 0.7943, 0.2298, 0.7148], ["Y", 0.0225, 0.5492, 0.71], ["O", 0.6472, 0.1179, 0.8361], ["O", 0.1644, 0.7684, 0.723], ["O", 0.3224, 0.4157, 0.664], ["Y", 0.1777, 0.1639, 0.9381], ["O", 0.3959, 0.141, 0.8659], ["O", 0.0647, 0.7002, 0.7898], ["O", 0.3168, 0.678, 0.8068], ["Y", 0.1493, 0.3373, 0.7501], ["Zn", 0.7648, 0.6466, 0.7588], ["Y", 0.2814, 0.9252, 0.8844], ["Y", 0.8582, 0.9583, 0.7674], ["O", 0.6619, 0.835, 0.9596], ["O", 0.2014, 0.8214, 0.6162], ["O", 0.3509, 0.6467, 0.6225], ["O", 0.3376, 0.6649, 0.9083], ["O", 0.1407, 0.0174, 0.9008], ["O", 0.866, 0.7841, 0.7902], ["O", 0.8869, 0.5331, 0.675], ["O", 0.8882, 0.8092, 0.6953], ["Y", 0.1853, 0.4855, 0.645], ["O", 0.1411, 0.1615, 0.7018], ["Zn", 0.6711, 0.6744, 0.9454], ["O", 0.6992, 0.7596, 0.7409], ["Zn", 0.7809, 0.6016, 0.6974], ["O", 0.6926, 0.2006, 0.6795], ["Zn", 0.6568, 0.3285, 0.775], ["O", 0.7984, 0.0445, 0.7284], ["Y", 0.0454, 0.6965, 0.6456], ["O", 0.8731, 0.6929, 0.6221], ["Zn", 0.1592, 0.2224, 0.8088], ["O", 0.672, 0.3109, 0.9667], ["O", 0.0983, 0.5027, 0.751], ["Zn", 0.442, 0.386, 0.7647], ["O", 0.5154, 0.5044, 0.9615], ["Y", 0.2031, 0.1932, 0.868], ["O", 0.1862, 0.3442, 0.96], ["Zn", 0.1765, 0.701, 0.8277], ["Y", 0.1763, 0.1738, 0.648], ["Y", 0.3644, 0.498, 0.9327], ["O", 0.3465, 0.3121, 0.8338], ["Zn", 0.7443, 0.8706, 0.7045], ["O", 0.122, 0.7503, 0.9052], ["O", 0.3429, 0.1869, 0.6202], ["O", 0.1276, 0.9903, 0.754], ["Zn", 0.0738, 0.8851, 0.7902], ["O", 0.2612, 0.3218, 0.9033], ["O", 0.5217, 0.5117, 0.618], ["Zn", 0.5075, 0.6507, 0.7277], ["Zn", 0.3431, 0.3288, 0.6978], ["O", 0.0254, 0.2046, 0.8379], ["O", 0.6757, 0.3434, 0.6208], ["O", 0.1285, 0.9241, 0.6628], ["O", 0.015, 0.5033, 0.6221], ["Y", 0.4785, 0.5205, 0.8209], ["O", 0.0057, 0.9886, 0.9593], ["O", 0.1414, 0.3069, 0.6199], ["O", 0.3872, 0.4456, 0.73], ["Zn", 0.5065, 0.1362, 0.6944], ["Y", 0.7969, 0.4571, 0.9358], ["Zn", 0.9622, 0.1467, 0.6975], ["Y", 0.2559, 0.7258, 0.7683], ["Y", 0.5147, 0.6433, 0.6503], ["O", 0.3219, 0.8897, 0.8411], ["O", 0.8279, 0.6608, 0.9602], ["O", 0.0018, 0.6304, 0.8454], ["O", 0.451, 0.9623, 0.6707], ["O", 0.4093, 0.954, 0.7842], ["O", 0.7029, 0.232, 0.7474], ["Zn", 0.9455, 0.5175, 0.7688], ["Y", 0.6, 0.1759, 0.8791], ["O", 0.2894, 0.39, 0.7841], ["O", 0.1833, 0.6385, 0.6753], ["O", 0.6223, 0.551, 0.6746], ["O", 0.6227, 0.5055, 0.7844], ["O", 0.1455, 0.7971, 0.9594], ["Zn", 0.9705, 0.5922, 0.8834], ["Y", 0.3827, 0.1104, 0.8206], ["O", 0.1684, 0.042, 0.8148], ["O", 0.9932, 0.1836, 0.778], ["O", 0.6762, 0.8319, 0.6253], ["O", 0.985, 0.334, 0.6977], ["Y", 0.8749, 0.86, 0.6476], ["O", 0.8266, 0.3985, 0.7984], ["Y", 0.8298, 0.3448, 0.6471], ["O", 0.5228, 0.7147, 0.8446], ["Y", 0.3415, 0.0017, 0.6388], ["O", 0.395, 0.2045, 0.6765], ["O", 0.4991, 0.0079, 0.9615], ["O", 0.4201, 0.0185, 0.7257], ["Y", 0.0014, 0.8217, 0.9313], ["O", 0.8373, 0.6419, 0.9042], ["O", 0.9758, 0.4872, 0.9636], ["Y", 0.5001, 0.8528, 0.9365], ["Y", 0.8365, 0.5975, 0.8179], ["Zn", 0.4593, 0.6867, 0.8802], ["O", 0.4517, 0.2232, 0.7772], ["Zn", 0.678, 0.5951, 0.8825], ["Y", 0.585, 0.0061, 0.7538], ["O", 0.6613, 0.5425, 0.8451], ["O", 0.3398, 0.6634, 0.961], ["O", 0.851, 0.5616, 0.7362], ["O", 0.5486, 0.7758, 0.6881], ["Y", 0.3591, 0.8047, 0.7007], ["Y", 0.5315, 0.3713, 0.6458], ["Y", 0.6527, 0.0032, 0.6498], ["Zn", 0.3281, 0.0521, 0.7573], ["Y", 0.1066, 0.9306, 0.7093], ["O", 0.5722, 0.6426, 0.9075], ["Y", 0.1413, 0.6123, 0.9354], ["Y", 0.854, 0.1993, 0.814], ["O", 0.7022, 0.9855, 0.7908], ["Zn", 0.5118, 0.1823, 0.9459], ["O", 0.4367, 0.7714, 0.7412], ["O", 0.6095, 0.2975, 0.9128], ["O", 0.9565, 0.4564, 0.9085], ["O", 0.342, 0.1666, 0.9609], ["O", 0.8175, 0.1725, 0.6232]]}, "structure_after_r2scan": {"lattice_angstrom": [[9.567, 5.524, 0.0], [-9.567, 5.524, 0.0], [0.0, 0.0, 48.166]], "sites_fractional": [["Ga", 0.0021, 0.4998, 0.5822], ["Ga", 0.1693, 0.8306, 0.5797], ["Ga", 0.0038, 0.0024, 0.5826], ["Ga", 0.1636, 0.3301, 0.5817], ["Ga", 0.3377, 0.6672, 0.5835], ["Ga", 0.3356, 0.1718, 0.5811], ["Ga", 0.502, 0.5016, 0.5809], ["Ga", 0.6684, 0.833, 0.5849], ["Ga", 0.5042, 0.0027, 0.5806], ["Ga", 0.6683, 0.3339, 0.5819], ["Ga", 0.8372, 0.6696, 0.5842], ["Ga", 0.8323, 0.1665, 0.5848], ["N", 0.17, 0.6624, 0.5686], ["N", 0.3353, 0.0033, 0.5687], ["N", 0.168, 0.1672, 0.5684], ["N", 0.3324, 0.4984, 0.5691], ["N", 0.5034, 0.8325, 0.5698], ["N", 0.5032, 0.335, 0.5685], ["N", 0.6717, 0.6707, 0.5698], ["N", 0.8336, 0.0003, 0.5708], ["N", 0.6708, 0.1698, 0.5686], ["N", 0.8364, 0.5032, 0.5699], ["N", 0.0024, 0.8348, 0.5691], ["N", 0.9968, 0.3313, 0.5694], ["Ga", 0.1673, 0.6652, 0.5283], ["Ga", 0.3338, 0.0009, 0.5282], ["Ga", 0.1666, 0.1666, 0.5283], ["Ga", 0.3328, 0.4998, 0.5287], ["Ga", 0.5007, 0.8325, 0.529], ["Ga", 0.5006, 0.3335, 0.5282], ["Ga", 0.6683, 0.6683, 0.5291], ["Ga", 0.8328, 0.0001, 0.5296], ["Ga", 0.6681, 0.1676, 0.5285], ["Ga", 0.834, 0.501, 0.529], ["Ga", 0.9995, 0.8334, 0.5287], ["Ga", 0.9988, 0.3326, 0.5289], ["N", 0.0, 0.5, 0.5153], ["N", 0.1667, 0.8333, 0.5153], ["N", 0.0, 0.0, 0.5153], ["N", 0.1667, 0.3333, 0.5153], ["N", 0.3333, 0.6667, 0.5153], ["N", 0.3333, 0.1667, 0.5153], ["N", 0.5, 0.5, 0.5153], ["N", 0.6667, 0.8333, 0.5153], ["N", 0.5, 0.0, 0.5153], ["N", 0.6667, 0.3333, 0.5153], ["N", 0.8333, 0.6667, 0.5153], ["N", 0.8333, 0.1667, 0.5153], ["Ga", 0.0, 0.5, 0.4747], ["Ga", 0.1667, 0.8333, 0.4747], ["Ga", 0.0, 0.0, 0.4747], ["Ga", 0.1667, 0.3333, 0.4747], ["Ga", 0.3333, 0.6667, 0.4747], ["Ga", 0.3333, 0.1667, 0.4747], ["Ga", 0.5, 0.5, 0.4747], ["Ga", 0.6667, 0.8333, 0.4747], ["Ga", 0.5, 0.0, 0.4747], ["Ga", 0.6667, 0.3333, 0.4747], ["Ga", 0.8333, 0.6667, 0.4747], ["Ga", 0.8333, 0.1667, 0.4747], ["N", 0.1667, 0.6667, 0.4614], ["N", 0.3333, 1.0, 0.4614], ["N", 0.1667, 0.1667, 0.4614], ["N", 0.3333, 0.5, 0.4614], ["N", 0.5, 0.8333, 0.4614], ["N", 0.5, 0.3333, 0.4614], ["N", 0.6667, 0.6667, 0.4614], ["N", 0.8333, 1.0, 0.4614], ["N", 0.6667, 0.1667, 0.4614], ["N", 0.8333, 0.5, 0.4614], ["N", 0.0, 0.8333, 0.4614], ["N", 1.0, 0.3333, 0.4614], ["Ga", 0.1667, 0.6667, 0.4208], ["Ga", 0.3333, 1.0, 0.4208], ["Ga", 0.1667, 0.1667, 0.4208], ["Ga", 0.3333, 0.5, 0.4208], ["Ga", 0.5, 0.8333, 0.4208], ["Ga", 0.5, 0.3333, 0.4208], ["Ga", 0.6667, 0.6667, 0.4208], ["Ga", 0.8333, 1.0, 0.4208], ["Ga", 0.6667, 0.1667, 0.4208], ["Ga", 0.8333, 0.5, 0.4208], ["Ga", 0.0, 0.8333, 0.4208], ["Ga", 1.0, 0.3333, 0.4208], ["N", 0.0, 0.5, 0.4075], ["N", 0.1667, 0.8333, 0.4075], ["N", 0.0, 0.0, 0.4075], ["N", 0.1667, 0.3333, 0.4075], ["N", 0.3333, 0.6667, 0.4075], ["N", 0.3333, 0.1667, 0.4075], ["N", 0.5, 0.5, 0.4075], ["N", 0.6667, 0.8333, 0.4075], ["N", 0.5, 0.0, 0.4075], ["N", 0.6667, 0.3333, 0.4075], ["N", 0.8333, 0.6667, 0.4075], ["N", 0.8333, 0.1667, 0.4075], ["Ga", 0.0, 0.5, 0.3668], ["Ga", 0.1667, 0.8333, 0.3668], ["Ga", 0.0, 0.0, 0.3668], ["Ga", 0.1667, 0.3333, 0.3668], ["Ga", 0.3333, 0.6667, 0.3668], ["Ga", 0.3333, 0.1667, 0.3668], ["Ga", 0.5, 0.5, 0.3668], ["Ga", 0.6667, 0.8333, 0.3668], ["Ga", 0.5, 0.0, 0.3668], ["Ga", 0.6667, 0.3333, 0.3668], ["Ga", 0.8333, 0.6667, 0.3668], ["Ga", 0.8333, 0.1667, 0.3668], ["N", 0.1667, 0.6667, 0.3535], ["N", 0.3333, 1.0, 0.3535], ["N", 0.1667, 0.1667, 0.3535], ["N", 0.3333, 0.5, 0.3535], ["N", 0.5, 0.8333, 0.3535], ["N", 0.5, 0.3333, 0.3535], ["N", 0.6667, 0.6667, 0.3535], ["N", 0.8333, 1.0, 0.3535], ["N", 0.6667, 0.1667, 0.3535], ["N", 0.8333, 0.5, 0.3535], ["N", 0.0, 0.8333, 0.3535], ["N", 1.0, 0.3333, 0.3535], ["H", 0.3333, 1.0, 0.3324], ["H", 0.1667, 0.1667, 0.3324], ["H", 0.3333, 0.5, 0.3324], ["H", 0.5, 0.8333, 0.3324], ["H", 0.6667, 0.6667, 0.3324], ["H", 0.6667, 0.1667, 0.3324], ["H", 0.8333, 0.5, 0.3324], ["H", 0.0, 0.8333, 0.3324], ["H", 1.0, 0.3333, 0.3324], ["Ga", 0.9938, 0.4998, 0.0004], ["Ga", 0.1625, 0.8291, 0.9974], ["Ga", 0.9989, 0.9976, 0.9985], ["Ga", 0.1685, 0.3366, 0.9988], ["Ga", 0.3316, 0.6656, 0.9996], ["Ga", 0.3331, 0.1657, 0.9995], ["Ga", 0.5, 0.4988, 0.9994], ["Ga", 0.6627, 0.8334, 0.9985], ["Ga", 0.4966, 0.9999, 0.9997], ["Ga", 0.6656, 0.333, 0.0031], ["Ga", 0.8312, 0.666, 0.9997], ["Ga", 0.8313, 0.1672, 0.0068], ["N", 0.165, 0.6652, 0.013], ["N", 0.3285, 0.9967, 0.0126], ["N", 0.1645, 0.1666, 0.0122], ["N", 0.3337, 0.5005, 0.0131], ["N", 0.4982, 0.8338, 0.0129], ["N", 0.4965, 0.3323, 0.014], ["N", 0.6656, 0.6689, 0.0128], ["N", 0.8322, 0.9988, 0.0124], ["N", 0.6633, 0.1623, 0.0151], ["N", 0.8308, 0.5023, 0.0148], ["N", 0.9986, 0.8328, 0.0127], ["N", 0.0004, 0.3339, 0.0132], ["Ga", 0.1671, 0.6676, 0.0533], ["Ga", 0.3319, 0.999, 0.0532], ["Ga", 0.1666, 0.1667, 0.053], ["Ga", 0.3339, 0.5005, 0.0534], ["Ga", 0.4997, 0.8333, 0.0533], ["Ga", 0.4985, 0.3334, 0.054], ["Ga", 0.6666, 0.6667, 0.0533], ["Ga", 0.8333, 0.9976, 0.054], ["Ga", 0.6645, 0.1655, 0.0552], ["Ga", 0.8336, 0.5014, 0.0544], ["Ga", 0.0004, 0.833, 0.0531], ["Ga", 0.0023, 0.3354, 0.0543], ["N", 0.0, 0.5, 0.0672], ["N", 0.1667, 0.8333, 0.0672], ["N", 0.0, 0.0, 0.0672], ["N", 0.1667, 0.3333, 0.0672], ["N", 0.3333, 0.6667, 0.0672], ["N", 0.3333, 0.1667, 0.0672], ["N", 0.5, 0.5, 0.0672], ["N", 0.6667, 0.8333, 0.0672], ["N", 0.5, 0.0, 0.0672], ["N", 0.6667, 0.3333, 0.0672], ["N", 0.8333, 0.6667, 0.0672], ["N", 0.8333, 0.1667, 0.0672], ["Ga", 0.0, 0.5, 0.1078], ["Ga", 0.1667, 0.8333, 0.1078], ["Ga", 0.0, 0.0, 0.1078], ["Ga", 0.1667, 0.3333, 0.1078], ["Ga", 0.3333, 0.6667, 0.1078], ["Ga", 0.3333, 0.1667, 0.1078], ["Ga", 0.5, 0.5, 0.1078], ["Ga", 0.6667, 0.8333, 0.1078], ["Ga", 0.5, 0.0, 0.1078], ["Ga", 0.6667, 0.3333, 0.1078], ["Ga", 0.8333, 0.6667, 0.1078], ["Ga", 0.8333, 0.1667, 0.1078], ["N", 0.1667, 0.6667, 0.1211], ["N", 0.3333, 1.0, 0.1211], ["N", 0.1667, 0.1667, 0.1211], ["N", 0.3333, 0.5, 0.1211], ["N", 0.5, 0.8333, 0.1211], ["N", 0.5, 0.3333, 0.1211], ["N", 0.6667, 0.6667, 0.1211], ["N", 0.8333, 1.0, 0.1211], ["N", 0.6667, 0.1667, 0.1211], ["N", 0.8333, 0.5, 0.1211], ["N", 0.0, 0.8333, 0.1211], ["N", 1.0, 0.3333, 0.1211], ["Ga", 0.1667, 0.6667, 0.1618], ["Ga", 0.3333, 1.0, 0.1618], ["Ga", 0.1667, 0.1667, 0.1618], ["Ga", 0.3333, 0.5, 0.1618], ["Ga", 0.5, 0.8333, 0.1618], ["Ga", 0.5, 0.3333, 0.1618], ["Ga", 0.6667, 0.6667, 0.1618], ["Ga", 0.8333, 1.0, 0.1618], ["Ga", 0.6667, 0.1667, 0.1618], ["Ga", 0.8333, 0.5, 0.1618], ["Ga", 0.0, 0.8333, 0.1618], ["Ga", 1.0, 0.3333, 0.1618], ["N", 0.0, 0.5, 0.1751], ["N", 0.1667, 0.8333, 0.1751], ["N", 0.0, 0.0, 0.1751], ["N", 0.1667, 0.3333, 0.1751], ["N", 0.3333, 0.6667, 0.1751], ["N", 0.3333, 0.1667, 0.1751], ["N", 0.5, 0.5, 0.1751], ["N", 0.6667, 0.8333, 0.1751], ["N", 0.5, 0.0, 0.1751], ["N", 0.6667, 0.3333, 0.1751], ["N", 0.8333, 0.6667, 0.1751], ["N", 0.8333, 0.1667, 0.1751], ["Ga", 0.0, 0.5, 0.2157], ["Ga", 0.1667, 0.8333, 0.2157], ["Ga", 0.0, 0.0, 0.2157], ["Ga", 0.1667, 0.3333, 0.2157], ["Ga", 0.3333, 0.6667, 0.2157], ["Ga", 0.3333, 0.1667, 0.2157], ["Ga", 0.5, 0.5, 0.2157], ["Ga", 0.6667, 0.8333, 0.2157], ["Ga", 0.5, 0.0, 0.2157], ["Ga", 0.6667, 0.3333, 0.2157], ["Ga", 0.8333, 0.6667, 0.2157], ["Ga", 0.8333, 0.1667, 0.2157], ["N", 0.1667, 0.6667, 0.229], ["N", 0.3333, 1.0, 0.229], ["N", 0.1667, 0.1667, 0.229], ["N", 0.3333, 0.5, 0.229], ["N", 0.5, 0.8333, 0.229], ["N", 0.5, 0.3333, 0.229], ["N", 0.6667, 0.6667, 0.229], ["N", 0.8333, 1.0, 0.229], ["N", 0.6667, 0.1667, 0.229], ["N", 0.8333, 0.5, 0.229], ["N", 0.0, 0.8333, 0.229], ["N", 1.0, 0.3333, 0.229], ["H", 0.3333, 1.0, 0.2502], ["H", 0.1667, 0.1667, 0.2502], ["H", 0.3333, 0.5, 0.2502], ["H", 0.5, 0.8333, 0.2502], ["H", 0.6667, 0.6667, 0.2502], ["H", 0.6667, 0.1667, 0.2502], ["H", 0.8333, 0.5, 0.2502], ["H", 0.0, 0.8333, 0.2502], ["H", 1.0, 0.3333, 0.2502], ["O", 0.473, 0.974, 0.8983], ["O", 0.5074, 0.0097, 0.618], ["Y", 0.4816, 0.8835, 0.8226], ["O", 0.8213, 0.0035, 0.6723], ["O", 0.0171, 0.0145, 0.6208], ["Zn", 0.778, 0.2203, 0.7172], ["Y", 0.0051, 0.5409, 0.7112], ["O", 0.6257, 0.1191, 0.8361], ["O", 0.1446, 0.7604, 0.7228], ["O", 0.3151, 0.4155, 0.6638], ["Y", 0.1725, 0.1675, 0.9388], ["O", 0.3754, 0.1441, 0.8662], ["O", 0.0436, 0.7044, 0.7903], ["O", 0.2936, 0.6797, 0.8075], ["Y", 0.1222, 0.3398, 0.7505], ["Zn", 0.7422, 0.6431, 0.7586], ["Y", 0.2621, 0.9281, 0.8844], ["Y", 0.8314, 0.9553, 0.7678], ["O", 0.6547, 0.8363, 0.96], ["O", 0.1897, 0.8133, 0.6167], ["O", 0.3522, 0.6523, 0.622], ["O", 0.3198, 0.6629, 0.9083], ["O", 0.1248, 0.0211, 0.9014], ["O", 0.8438, 0.7842, 0.7898], ["O", 0.8728, 0.5216, 0.6754], ["O", 0.874, 0.8047, 0.6954], ["Y", 0.1859, 0.4919, 0.6437], ["O", 0.1244, 0.1493, 0.6968], ["Zn", 0.6649, 0.677, 0.9454], ["O", 0.675, 0.7537, 0.7411], ["Zn", 0.7694, 0.5965, 0.6981], ["O", 0.6891, 0.1983, 0.6802], ["Zn", 0.6349, 0.3293, 0.7752], ["O", 0.77, 0.0333, 0.729], ["Y", 0.0322, 0.6888, 0.6463], ["O", 0.8641, 0.6921, 0.6225], ["Zn", 0.1348, 0.2244, 0.8091], ["O", 0.6678, 0.3093, 0.9669], ["O", 0.0791, 0.5077, 0.7538], ["Zn", 0.4163, 0.3844, 0.7651], ["O", 0.5091, 0.5071, 0.9613], ["Y", 0.1822, 0.1965, 0.8689], ["O", 0.1824, 0.3471, 0.9606], ["Zn", 0.1521, 0.705, 0.8276], ["Y", 0.1735, 0.1789, 0.6475], ["Y", 0.3553, 0.5016, 0.9331], ["O", 0.3233, 0.3134, 0.8345], ["Zn", 0.7247, 0.8609, 0.7047], ["O", 0.1054, 0.7542, 0.9056], ["O", 0.3392, 0.1844, 0.6204], ["O", 0.113, 0.9913, 0.7534], ["Zn", 0.0524, 0.888, 0.7897], ["O", 0.2499, 0.3253, 0.9041], ["O", 0.5138, 0.5054, 0.6183], ["Zn", 0.4835, 0.6449, 0.7274], ["Zn", 0.3254, 0.3232, 0.6981], ["O", 0.0012, 0.2077, 0.8382], ["O", 0.6704, 0.3403, 0.6205], ["O", 0.1183, 0.91, 0.6634], ["O", 0.0073, 0.4992, 0.622], ["Y", 0.4509, 0.5212, 0.8207], ["O", 0.0002, 0.9939, 0.9601], ["O", 0.137, 0.3097, 0.6195], ["O", 0.36, 0.4388, 0.7301], ["Zn", 0.4985, 0.1336, 0.6943], ["Y", 0.7865, 0.4586, 0.936], ["Zn", 0.9449, 0.1367, 0.6983], ["Y", 0.2343, 0.7285, 0.7687], ["Y", 0.5112, 0.6404, 0.6504], ["O", 0.2989, 0.8945, 0.8409], ["O", 0.8212, 0.6625, 0.9609], ["O", 0.9782, 0.6397, 0.8458], ["O", 0.4413, 0.9588, 0.6709], ["O", 0.3888, 0.9553, 0.7841], ["O", 0.679, 0.2266, 0.7486], ["Zn", 0.9248, 0.5205, 0.7703], ["Y", 0.5788, 0.1755, 0.8787], ["O", 0.2671, 0.3923, 0.785], ["O", 0.1654, 0.624, 0.6762], ["O", 0.6145, 0.5479, 0.6746], ["O", 0.5994, 0.505, 0.7849], ["O", 0.1377, 0.8016, 0.9597], ["Zn", 0.9519, 0.598, 0.8837], ["Y", 0.3571, 0.1127, 0.8207], ["O", 0.143, 0.0441, 0.8147], ["O", 0.9684, 0.1811, 0.778], ["O", 0.6717, 0.8307, 0.6254], ["O", 0.9806, 0.3229, 0.7085], ["Y", 0.8702, 0.8613, 0.648], ["O", 0.8029, 0.4005, 0.7994], ["Y", 0.8214, 0.3388, 0.6463], ["O", 0.5023, 0.7183, 0.8443], ["Y", 0.3282, 0.9948, 0.6391], ["O", 0.3876, 0.2054, 0.677], ["O", 0.497, 0.0068, 0.9615], ["O", 0.3988, 0.0138, 0.7251], ["Y", 0.9895, 0.826, 0.9323], ["O", 0.8173, 0.646, 0.9053], ["O", 0.9691, 0.4895, 0.9635], ["Y", 0.4939, 0.8522, 0.9358], ["Y", 0.8115, 0.601, 0.8182], ["Zn", 0.44, 0.6896, 0.8798], ["O", 0.43, 0.2243, 0.7775], ["Zn", 0.6636, 0.6083, 0.8826], ["Y", 0.5612, 0.0006, 0.7539], ["O", 0.6381, 0.5494, 0.8454], ["O", 0.3328, 0.6667, 0.961], ["O", 0.8299, 0.5566, 0.7367], ["O", 0.5262, 0.7619, 0.6889], ["Y", 0.3405, 0.7988, 0.7005], ["Y", 0.5276, 0.3681, 0.6462], ["Y", 0.6409, 0.9983, 0.6495], ["Zn", 0.3129, 0.0547, 0.7569], ["Y", 0.0933, 0.9265, 0.7092], ["O", 0.5617, 0.6606, 0.9081], ["Y", 0.1315, 0.6175, 0.9352], ["Y", 0.8308, 0.1997, 0.814], ["O", 0.6771, 0.9824, 0.7912], ["Zn", 0.5065, 0.1798, 0.9461], ["O", 0.4133, 0.767, 0.7415], ["O", 0.6017, 0.2961, 0.9132], ["O", 0.9453, 0.4636, 0.9083], ["O", 0.3367, 0.1657, 0.9611], ["O", 0.81, 0.166, 0.6231]]}, "definitions": "The barrier for holes is the channel's valence edge less the insulator's, and that for electrons is the insulator's conduction edge less the channel's. By our own rule, the glass's valence edge passes over one filled level for every 20 anions, which in oxides usually puts it 0.2 to 0.7 eV under the highest, and with nitrogen can put it further. Its conduction edge passes over up to as many empty levels that are spread over fewer than ten atoms.", "run_times": ["r²SCAN and HSE06 on the channel's crystal (4 atoms): 11 s on 16 vCPUs (Intel Xeon).", "melt, quench and vibrations of the glass with PET-MAD, 6 runs (108 atoms): 1,004 to 2,085 s each on 4 vCPUs (AMD EPYC, Intel Xeon).", "r²SCAN relaxation of the glass in the DFT code, 6 runs (108 atoms): 96 to 757 s each on 16 vCPUs (AMD EPYC, Intel Xeon).", "levels of the glass in the DFT code, once with HSE06 and twice with dielectric-dependent PBE0, 6 runs (108 atoms): 250 to 491 s each on 16 vCPUs (AMD EPYC, Intel Xeon).", "melt and quench of the insulator on the channel with PET-MAD, 10 runs (292 atoms): 1,093 to 6,778 s each on 16 vCPUs (AMD EPYC, Intel Xeon).", "r²SCAN relaxation of the stack in the DFT code, 10 runs (382 atoms): 289 to 1,125 s each on 16 vCPUs (AMD EPYC, Intel Xeon)."]}